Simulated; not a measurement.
{"formula": "P4O7Se", "space_group": "P-1", "property": "spin–orbit splittings at the band edges", "method": {"name": "r²SCAN with spin–orbit coupling", "program": "dft", "known_error": "In our tests on 11 semiconductors with no atom heavier than tellurium, r²SCAN's split-off energies were typically 5% under the measured ones (in Carrier and Wei, arXiv:cond-mat/0403409), while its gaps are usually too narrow, and its spin splittings have had only one test against measurement (Sakano et al., arXiv:1205.3005)."}, "notes": ["The bands, and so the gap, were made self-consistent with spin–orbit coupling, with no atom moved.", "The crystal has an inversion, which with time reversal keeps every level twofold, so no band's spins are split.", "Coordinates of k are in the reciprocal axes of the conventional cell.", "The remaining notes are on the crystal's structure and ground state.", "In a crystal of molecules, the gap in r²SCAN+rVV10 was typically 35 to 45% narrower than by G₀W₀ in our tests."], "structure": {"cell": {"a": 6.68, "b": 7.15, "c": 8.168, "alpha": 93.58, "beta": 104.96, "gamma": 94.52}, "sites": [["P", "2i", 0.1312, 0.2738, 0.2675], ["P", "2i", 0.2047, 0.0227, 0.8601], ["P", "2i", 0.2369, 0.7527, 0.6021], ["P", "2i", 0.2796, 0.6438, 0.9461], ["O", "2i", -0.0086, 0.7088, 0.5763], ["O", "2i", 0.0342, 0.0504, 0.192], ["O", "2i", 0.0259, 0.6166, 0.8742], ["O", "2i", 0.2538, 0.2202, 0.922], ["O", "2i", 0.2767, 0.9674, 0.6921], ["O", "2i", 0.3095, 0.8795, 0.9882], ["O", "2i", 0.3381, 0.6363, 0.7586], ["Se", "2i", 0.3462, 0.7189, 0.3934]], "relaxed_in": "r²SCAN+rVV10", "starting_structure": "a calculated one from the Materials Project"}, "values": {"r²SCAN_gap_without_the_coupling_eV": 3.84, "r²SCAN_gap_with_the_coupling_eV": 3.79, "valence_top_at": "zone-boundary point k = (0.5, 0, −0.5)", "conduction_bottom_at": "near k = (0, 0.08, −0.5)", "valence_spin_splitting_meV": 0, "valence_spin_splitting_coefficient_α_eV_Å": 0, "conduction_spin_splitting_meV": 0, "conduction_spin_splitting_coefficient_α_eV_Å": 0}, "ground_state": {"method": "r²SCAN+rVV10", "program": "dft", "energy_above_hull_meV_per_atom": 101, "magnetic_order": "none"}, "notes_on_the_results": {"notes": ["Without the coupling, the valence edge at the zone-boundary point k = (0.5, 0, −0.5) has three levels within 212 meV. With it, the second pair of levels there lies 226 meV lower than the first, and the third 250 meV lower. The closest fit to one threefold level has a split-off energy of 32 meV. That doesn't count as a value, since the fit misses one of the levels by 55 meV.", "Without the coupling, the conduction edge isn't a threefold level that lies clear of the other bands, so it gets no split-off energy."]}, "run_times": {"this_property": ["r²SCAN single point, 2 runs (24 atoms): 6 s (36 k-points) and 13 s (120 k-points) on 16 vCPUs (AMD EPYC).", "r²SCAN single point with band energies, 2 runs (24 atoms, 36 k-points): 11 s (bands at 37 k-points) and 18 s (bands at 105 k-points) on 16 vCPUs.", "r²SCAN+SOC single point with band energies (24 atoms, 36 k-points, with a search for the band edges over many further k-points): 25 s on 16 vCPUs (AMD EPYC).", "Together these used 19 vCPU-minutes."]}}